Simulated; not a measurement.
{"property": "binding energies and charge levels of a defect pair", "host": "wurtzite GaN", "formula": "GaN", "space_group": "P6_3mc", "defect": "C on a site of Ga next to Ca on a site of Ga", "symbol": "C_Ga–Ca_Ga", "method": "The defects' values and the gaps are calculated by DFT, and not measured. The main ones are the hybrid HSE06's, with r²SCAN's beside them where those were obtained. The program is the DFT code, a plane-wave PAW code, at 420 eV, with one mean-value k-point in each supercell. In every functional the cell is held at r²SCAN's lattice, and the host's sites and the distances between them are r²SCAN's. At each charge r²SCAN relaxed many starts in the small cell (sites, bonds made or broken, spins and random moves), and the best of those in the main cell. HSE06 then relaxed the best few at the charges that might be stable, with further starts where a carrier might settle on one atom. Charged cells have Kumagai and Oba's correction (Phys. Rev. B 89, 195205), by our own code, with the static permittivity. Band edges are the perfect crystal's in the same functional, a hybrid's from a coarse mesh plus r²SCAN's change to a fine one, and they aren't shifted to the measured gap. As a check of the size, r²SCAN's lowest structures were relaxed again in the large cell. There is no spin–orbit coupling, dispersion term or vibrational energy. Each run's spin is collinear and fixed. Open shells with no net spin were tried only on dangling bonds in a covalent crystal, or where some moments had turned over by themselves. Holes on separate anions were mostly tried only with parallel spins, so their net spin is undecided.", "known_error": "Against 60 measured levels of pairs, most of them in Si and none a deep one in an oxide, this method's HSE06 missed by 0.09 eV on average and by at most 0.42, so close levels or spins may be in the wrong order, and 14 of the 60 came out metastable or at or beyond a band's edge. Against 18 measured binding energies HSE06 missed by 0.21 eV on average and by at most 0.74, nearly always binding too strongly. Other functionals' values weren't checked against measurements. Levels in wide-gap oxides and nitrides are probably less sure, since they move with the share of exact exchange. The large cell moved about 95% of r²SCAN's levels and bindings by 0.09 eV or less, though it tends to move a layered host's further. Searching 61 defects again, with three times the random moves, found a lower state in HSE06 for 5 of them, by 0.2 to 0.5 eV, and at 7 of 183 stable charges.", "definitions": "The two parts are nearest neighbours of their kinds of site, and an interstitial lies beside its partner or on an atom beside it. A binding energy is the separate parts' energy less the pair's, so it's positive where they attract. At a fixed charge the parts share it in the cheapest way that their counted states allow, which may leave a hole (h⁺) or an electron (e⁻) to the crystal. At a given Fermi level each has its own stable charge, and electrons come and go at that level. A neutral defect is the lowest of its neutral state and its charged ones with their carriers given to the crystal, at the band's edge or self-trapped. Each charge has the lowest sites, shape and spin that were found for it, so a level may join states on unlike sites. Levels are thermodynamic. Stable charges, structures and unlabelled values are HSE06's. A level at or just beyond an edge is of a localised state, and may lie inside the real gap, above all where HSE06's is too narrow. Another functional's values are for the same charges, from its own valence band, and may lie outside its own gap. They're left out where no such state was obtained in it, or its lowest isn't counted. A state isn't counted if a carrier has over 30% of its weight spread on the far half of the atoms, so shallow, hydrogen-like levels are missing, and such a donor or acceptor shows as charged across the gap. Nor is one in which the host breaks down at an extreme charge, by joining its anions with more holes than the parts bring or by further atoms leaving their sites, though most that have a milder charge's shape do count, as do most pairs with v_O at +2. Such states weren't searched in full. A state's energy is its cell's less the perfect cell's, with its electrons exchanged at the valence band's top and no reservoir for its atoms. Its nearest atoms are in Å from its middle. An atom's moment is the spin in its share of the cell, which can be a neighbour's dangling bond's. A small v is a vacancy.", "notes_with_values_in_HSE06_unless_they_name_another_method": [], "band_gap_eV": {"HSE06": 3.2, "r2SCAN": 2.35}, "binding_energies": {"at_fixed_charge": [{"reaction": "C_Ga(+1) + Ca_Ga(0) → C_Ga–Ca_Ga(+1)", "binding_eV": {"HSE06": 1.86, "r2SCAN": 1.72, "r2SCAN_in_the_large_cell": 1.69}}, {"reaction": "C_Ga(+1) + Ca_Ga(-1) → C_Ga–Ca_Ga(0)", "binding_eV": {"HSE06": 1.53, "r2SCAN": 1.57, "r2SCAN_in_the_large_cell": 1.53}}], "by_fermi_level_in_HSE06": [{"fermi_level": "the valence band's top", "reaction": "C_Ga(+2) + Ca_Ga(+1) + 2 e⁻ → C_Ga–Ca_Ga(+1)", "binding_eV": {"HSE06": 1.67}}, {"fermi_level": "mid-gap", "reaction": "C_Ga(+1) + Ca_Ga(-1) → C_Ga–Ca_Ga(0)", "binding_eV": {"HSE06": 1.53}}, {"fermi_level": "the conduction band's bottom", "reaction": "C_Ga(+1) + Ca_Ga(-1) → C_Ga–Ca_Ga(0)", "binding_eV": {"HSE06": 1.53}}], "between_neutral_defects_in_HSE06": {"binding_eV": {"HSE06": 4.24}, "with_their_carriers_in_the_crystal": ["C_Ga(+1)"]}, "further_apart_in_r2SCAN": {"charge": 0, "about": "Some pairings beyond nearest neighbours, on the nearest pair's kinds of site, each relaxed once at its spin, with no search. A negative energy means that it's bound more strongly.", "pairings": [{"sites_apart_Å": 4.5, "energy_above_the_nearest_pair_eV": {"r2SCAN": 1.22}}, {"sites_apart_Å": 4.5, "energy_above_the_nearest_pair_eV": {"r2SCAN": 1.26}}, {"sites_apart_Å": 4.5, "energy_above_the_nearest_pair_eV": {"r2SCAN": 1.29}}, {"sites_apart_Å": 4.5, "energy_above_the_nearest_pair_eV": {"r2SCAN": 1.3}}]}}, "stable_charges_in_HSE06": [1, 0], "charge_transition_levels": [{"transition": "(+1/0)", "above_valence_band_eV": {"HSE06": 0.82, "r2SCAN": 0.31, "r2SCAN_in_the_large_cell": 0.32}, "below_conduction_band_in_HSE06_eV": 2.38}], "parts_alone": {"C_Ga": {"stable_charges_in_HSE06": [2, 1], "charge_transition_levels": [{"transition": "(+2/+1)", "above_valence_band_eV": {"HSE06": 0.16, "r2SCAN": -0.27, "r2SCAN_in_the_large_cell": -0.27}, "below_conduction_band_in_HSE06_eV": 3.04}]}, "Ca_Ga": {"stable_charges_in_HSE06": [1, 0, -1], "charge_transition_levels": [{"transition": "(+1/0)", "above_valence_band_eV": {"HSE06": 0.03}, "below_conduction_band_in_HSE06_eV": 3.17}, {"transition": "(0/-1)", "above_valence_band_eV": {"HSE06": 0.49, "r2SCAN": 0.16, "r2SCAN_in_the_large_cell": 0.16}, "below_conduction_band_in_HSE06_eV": 2.71}]}}, "states": [{"method": "HSE06", "charge": 2, "stable_for_fermi_levels_eV": null, "net_spin_μB": 2, "structure": "One C lies 0.70 Å from a 4-fold site of Ga, with 3 N at 1.34 to 1.42 Å. One Ca lies on a 4-fold site of Ga, with 4 N at 2.20 to 2.33 Å. Those two atoms are 3.26 Å apart. Its largest moments, in μB, are 0.86 on N and 0.73 on N.", "energy_eV": {"HSE06": 5502.183}, "of_which_Kumagai_Oba_correction_eV": 0.542}, {"method": "HSE06", "charge": 1, "stable_for_fermi_levels_eV": [0.0, 0.82], "net_spin_μB": 1, "structure": "One C lies 0.71 Å from a 4-fold site of Ga, with 3 N at 1.34 to 1.42 Å. One Ca lies on a 4-fold site of Ga, with 4 N at 2.22 to 2.35 Å. Those two atoms are 3.28 Å apart. Its largest moments, in μB, are 0.85 on N.", "energy_eV": {"HSE06": 5501.873}, "of_which_Kumagai_Oba_correction_eV": 0.116, "nearest_atoms": ["C -1.02 -0.59 -1.14", "Ca 1.02 0.59 1.14", "N -0.84 -0.48 0.18", "N -1.82 0.38 -1.80", "N -0.58 -1.77 -1.80", "N 2.96 -0.34 0.62", "N 1.18 2.74 0.62", "N 1.17 0.67 3.40", "Ga -3.69 -0.32 -1.25", "Ga -2.12 -3.04 -1.24", "N 1.44 0.84 -1.96"], "next_state_found": {"method": "HSE06", "higher_by_eV": {"HSE06": 0.59}, "net_spin_μB": 1, "structure": "One C lies 0.71 Å from a 4-fold site of Ga, with 3 N at 1.34 to 1.43 Å. One Ca lies 0.42 Å from a 4-fold site of Ga, with 5 N at 2.20 to 2.79 Å. Those two atoms are 3.15 Å apart. Its largest moments, in μB, are 0.75 on N."}}, {"method": "HSE06", "charge": 0, "stable_for_fermi_levels_eV": [0.82, 3.2], "net_spin_μB": 0, "structure": "One C lies 0.71 Å from a 4-fold site of Ga, with 3 N at 1.34 to 1.43 Å. One Ca lies 0.36 Å from a 4-fold site of Ga, with 5 N at 2.21 to 2.88 Å. Those two atoms are 3.18 Å apart.", "energy_eV": {"HSE06": 5502.689}, "of_which_Kumagai_Oba_correction_eV": 0, "nearest_atoms": ["C -1.02 -0.59 -1.07", "Ca 1.02 0.59 1.07", "N -0.88 -0.51 0.26", "N -1.85 0.37 -1.73", "N -0.60 -1.79 -1.73", "N 2.98 -0.35 0.67", "N 1.19 2.76 0.67", "N 1.16 0.67 3.40", "Ga -3.69 -0.32 -1.18", "Ga -2.12 -3.04 -1.18"]}, {"method": "HSE06", "charge": -1, "stable_for_fermi_levels_eV": null, "net_spin_μB": 1, "structure": "One C lies 0.61 Å from a 4-fold site of Ga, with 3 N at 1.42 to 1.48 Å. One Ca lies 0.35 Å from a 4-fold site of Ga, with 5 N at 2.22 to 2.91 Å. Those two atoms are 3.14 Å apart. Its largest moments, in μB, are 0.58 on C.", "energy_eV": {"HSE06": 5506.47}, "of_which_Kumagai_Oba_correction_eV": 0.214}, {"method": "HSE06", "charge": -2, "stable_for_fermi_levels_eV": null, "net_spin_μB": 0, "structure": "One C lies between the sites, with 2 N at 1.33 to 1.36 Å and 1 Ga at 2.00 Å. One Ca lies 0.51 Å from a 4-fold site of Ga, with 4 N at 2.23 to 2.38 Å. A 4-fold site of Ga is empty, 1.39 Å from the C and 2.68 Å from the Ca. Those two atoms are 3.42 Å apart. Of the host's other atoms, these have drawn apart: N–Ga from 1.95 to 2.66 Å.", "energy_eV": {"HSE06": 5509.887}, "of_which_Kumagai_Oba_correction_eV": 0.745}], "search": {"charges_tried": [-2, -1, 0, 1, 2, 3, 4], "r2SCAN_relaxations_in_the_small_cell": 353, "r2SCAN_relaxations_in_the_main_cell": 42, "HSE06_relaxations": 13}, "host_crystal": {"lattice": "relaxed in r²SCAN", "primitive_cell_Å": ["3.1830 0.0000 0.0000", "-1.5915 2.7566 0.0000", "0.0000 0.0000 5.1833"], "atoms_Å": ["Ga 0.0000 1.8377 0.0001", "Ga 1.5915 0.9189 2.5917", "N 0.0000 1.8377 1.9530", "N 1.5915 0.9189 4.5447"], "static_permittivity_in_r2SCAN_xx_yy_zz": [9.6, 9.6, 10.6], "supercells": {"small": {"atoms": 72, "nearest_image_Å": 9.9}, "main": {"atoms": 156, "nearest_image_Å": 12.6, "matrix": [[3, -1, 1], [-2, -3, 2], [1, -2, -2]], "k_point": [0.23, 0.27, 0.25]}, "large": {"atoms": 312, "nearest_image_Å": 16.4}}}, "run_times": ["search of many r²SCAN relaxations, four at a time, in the small cell, 11 runs (72 atoms): 381 to 1,591 s each on 16 vCPUs (AMD EPYC).", "r²SCAN relaxation, in the main cell, 47 runs: 49 to 444 s each on 8 vCPUs (AMD EPYC, Intel Xeon).", "HSE06 band edges, in the primitive cell (4 atoms): 11 s on 32 vCPUs (AMD EPYC).", "r²SCAN band edges, in the primitive cell, 2 runs (4 atoms): 6 to 9 s each on 32 vCPUs (AMD EPYC).", "HSE06 relaxation, in the main cell, 14 runs: 6 to 19 s each on one H100.", "r²SCAN relaxation, in the large cell: 58 s on 32 vCPUs (AMD EPYC).", "r²SCAN relaxation, in the large cell, 2 runs: 6 to 10 s each on one H100."]}